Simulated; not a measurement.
{"formula": "Ba2CuTeO6", "space_group": "P-1", "property": "an insulator's band gap by Slater's half-occupation idea, a semilocal stand-in for GW", "method": {"name": "the DFT-1/2 method, starting from the crystal as relaxed in r²SCAN", "program": "VASP 6.6.1; Quantum ESPRESSO 7.5 for the free atoms' tabulated potentials", "run_in": "PBEsol-1/2", "in_general": "Ferreira, Marques and Teles's method (2008) adds to PBEsol the change in an atom's potential on losing half an electron, cut off to give the widest gap. It is self-consistent, without spin–orbit coupling. Against Tran and Blaha's measured gaps (2017), ours average 0.3 eV too wide for 32 semiconductors (at worst 1.0), and too narrow for five wide-gap oxides (0.5), seven wide-gap halides (1.0), and copper(I) oxide and halides (0.9). Quantum ESPRESSO's atomic code gives that change in the potential, and VASP the levels. Our own scripts trim the change, add it to the PAW data, choose the shells and radii, and find the band edges.", "caveats": ["The method is poor for magnets. In our tests the gaps of Fe₂O₃, MnO and NiO lay 0.6, 1.6 and 3.3 eV under the measured ones, Cr₂O₃'s wasn't widened, and CoO's and EuO's stayed closed. Both spins have the same correction here, but Doumont, Tran and Blaha (2019) did little better on the first five with one that depends on the spin. It can also err the other way: ferromagnetic GdN got a least direct gap of 1.9 eV, for a measured optical gap of 0.9 (Trodahl et al., 2007).", "Its base functional and its rule for d shells were kept here partly because the alternatives overshot measured gaps further, and this crystal may have been among those compared."]}, "notes": ["In plain PBEsol, the valence top's projection on the atoms' orbitals is 56% Cu d and 40% O p. Half an electron was taken from each of Cu 3d and O 2p.", "The method is poor for magnets. In our tests the gaps of Fe₂O₃, MnO and NiO lay 0.6, 1.6 and 3.3 eV under the measured ones, Cr₂O₃'s wasn't widened, and CoO's and EuO's stayed closed. Both spins have the same correction here, but Doumont, Tran and Blaha (2019) did little better on the first five with one that depends on the spin. It can also err the other way: ferromagnetic GdN got a least direct gap of 1.9 eV, for a measured optical gap of 0.9 (Trodahl et al., 2007)."], "caution": "Some of these results are doubtful; see the notes after them.", "values": {"band_gap_in_PBEsol-1/2_in_eV": 0.64, "excess_of_the_least_direct_gap_over_the_band_gap_in_PBEsol-1/2_in_eV": 0.03}, "structure": {"cell": {"a": 5.722, "b": 5.878, "c": 10.138, "alpha": 74.19, "beta": 88.72, "gamma": 61.06}, "sites": [["Ba", "2i", 0.1278, 0.7388, 0.3772], ["Ba", "2i", 0.2929, 0.4345, 0.8517], ["Cu", "2i", 0.3962, 0.1837, 0.2152], ["Te", "1a", 0, 0, 0], ["Te", "1f", 0.5, 0, 0.5], ["O", "2i", 0.1547, 0.6386, 0.1251], ["O", "2i", 0.1622, 0.0957, 0.1268], ["O", "2i", 0.1665, 0.1998, 0.3757], ["O", "2i", 0.328, 0.8826, 0.9105], ["O", "2i", 0.3709, 0.2756, 0.5931], ["O", "2i", 0.3798, 0.7963, 0.6418]], "relaxed_in": "r²SCAN", "starting_structure": "a calculated one from the Open Quantum Materials Database"}, "notes_on_the_results": {"notes": ["Band gap in PBEsol-1/2, by VASP, on the structure and in the magnetic order that r²SCAN gave: 0.64 eV, indirect. The least direct gap is 0.66 eV. That is in the zone of the magnetic cell, which is twice as large as the crystal's primitive cell and folds its bands. It began from free atoms with the ground state's moments, so a shell that has a choice of orbitals may have filled others than the ground state's.", "The radii were scanned on a coarser k-mesh, where plain PBEsol gives a gap of 0.58 eV. Each shell was scanned with the other kept shells corrected. With Cu 3d's potential cut off at 1.33, 1.55 and 1.81 Å, the gap is 0.64, 0.65 and 0.63 eV, against 0.60 without it, so 1.52 Å was taken, at the peak of a curve through those. With O 2p's potential cut off at 1.07, 1.26 and 1.47 Å, the gap is 0.61, 0.65 and 0.61 eV, against 0.34 without it, so 1.25 Å was taken, at the peak of a curve through those.", "With the correction, the projection is 50% Cu d and 47% O p at the valence top, and 58% Cu d and 37% O p at the conduction bottom. Both edges have much Cu d in them. The correction lowers all of a shell's orbitals alike, so the method is unreliable for such a gap.", "Band gap in r²SCAN itself, by our DFT code in the ground state: 1.19 eV, indirect.", "Moments within atomic spheres in PBEsol-1/2: Cu 0.52 μB (r²SCAN has 0.64)."], "on_the_method": {"caveats": ["The least direct gap is 0.66 eV. That is in the zone of the magnetic cell, which is twice as large as the crystal's primitive cell and folds its bands. It began from free atoms with the ground state's moments, so a shell that has a choice of orbitals may have filled others than the ground state's.", "With the correction, the projection is 50% Cu d and 47% O p at the valence top, and 58% Cu d and 37% O p at the conduction bottom. Both edges have much Cu d in them. The correction lowers all of a shell's orbitals alike, so the method is unreliable for such a gap."]}}, "run_times": {"this_calculation": ["VASP, PBEsol-1/2 ground state and band-edge search, with the coarser runs that choose the correction (40 atoms, 16 k-points, spin-polarised): 2.8 h on 60 vCPUs (Intel Xeon)."]}}